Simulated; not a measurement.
{"formula": "SrAu6Ge3", "space_group": "R3", "property": "Bader charges", "method": {"name": "r²SCAN, with Bader's analysis of the density", "program": "our DFT code", "known_error": "In our tests on over 100 crystals, our DFT code's and VASP's mean charges of an element differed by 0.01 e in the median, and by about 0.3 e at most, in perchlorates, where our DFT code's match a calculation with all the electrons."}, "notes": ["Sites are numbered by element in the order of the structure's list, and are given only where an element's atoms differ by 0.05 e or more.", "A Bader charge is not an oxidation state: in a salt it's usually smaller, and in an alloy it also counts how the atoms share the space.", "Our own script averages the atoms' charges, and gives any maximum of the density on a bond between two like atoms of a non-metal or metalloid to those atoms.", "Electrons between the atoms, as in an electride, count as an atom's unless the density has a maximum there.", "The values leave out spin–orbit coupling."], "values": {"mean_charges_e": {"Sr": 1.48, "Au": -0.48, "Ge": 0.46}, "charges_of_unlike_sites_e": {"Ge1": 0.53, "Ge2": 0.54, "Ge3": 0.33}, "mean_basin_volumes_Å3": {"Sr": 18.8, "Au": 24.2, "Ge": 17.1}}, "structure": {"cell": {"a": 6.769, "c": 16.288}, "sites": [["Sr", "3a", 0, 0, 0], ["Au", "9b", 0.0107, 0.2592, 0.1731], ["Au", "9b", 0.1507, 0.3868, 0.3528], ["Ge", "3a", 0, 0, 0.2959], ["Ge", "3a", 0, 0, 0.5456], ["Ge", "3a", 0, 0, 0.8096]], "relaxed_in": "r²SCAN", "starting_structure": "a calculated one from the Alexandria database"}, "ground_state": {"method": "r²SCAN", "program": "our DFT code", "energy_above_hull_meV_per_atom": 100, "magnetic_order": "none"}, "run_times": {"this_property": ["Our DFT code, r²SCAN single point with Bader charges (10 atoms, 432 k-points): 20 s on 16 vCPUs (Intel Xeon)."]}}